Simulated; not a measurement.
{"series": "Ions by the loss of Me from SnMe2Fₙ, in the gas", "what_changes": "the number of F ligands, n", "about": "These values are gathered from the members' own records, and the series may have further members that aren't given here. A pair of members is compared in the methods that have both. The methods disagree on it if two put it in opposite orders, each by more than any stated margin, and it's otherwise too close to tell if one is within that margin. Signs are counted likewise. A percentage is null where the mean size is within the margin. Agreement between methods doesn't show that they're right.", "quantities": [{"quantity": "the threshold at 0 K of dissociative attachment, with the electron on what is lost, in eV", "methods_and_checks": ["A threshold is the least energy that an electron has to bring for the parts at rest, with no barrier or resonance calculated, and a negative one means that the step gives out energy. Single points in PySCF, in a triple-zeta basis with diffuse functions (quadruple zeta for CCSD(T)), on ωB97X-D3(BJ) structures, with a shared spin–orbit shift and, unless the value is vertical, zero-point energy. A member may never have been made. Each ion has the lowest form that any start reached. Other isomers weren't searched for, and may lie lower. Thresholds of attachment aren't checked against measurements."], "members": [{"member": "e⁻ + SnMe2 → SnMe + CH3⁻", "ωB97M-V": 2.31, "PBE0-D3(BJ)": 2.37, "r²SCAN-D4": 2.29, "B2GP-PLYP-D3(BJ)": 2.36, "CCSD(T)": 2.31}, {"member": "e⁻ + SnMe2F → SnMeF + CH3⁻", "ωB97M-V": 1.26, "PBE0-D3(BJ)": 1.42, "r²SCAN-D4": 1.4, "B2GP-PLYP-D3(BJ)": 1.27, "CCSD(T)": 1.22}, {"member": "e⁻ + SnMe2F2 → SnMeF2 + CH3⁻", "ωB97M-V": 2.9, "PBE0-D3(BJ)": 2.92, "r²SCAN-D4": 2.77, "B2GP-PLYP-D3(BJ)": 2.94, "CCSD(T)": 2.94}], "agreement": {"margin": 0.05, "all methods": {"on_each_member's_sign": {"agree": 3, "disagree": 0}, "on_each_pair's_order": {"agree": 3, "disagree": 0}}, "PBE0-D3(BJ) against ωB97M-V": {"on_each_member's_sign": {"agree": 3, "disagree": 0}, "on_each_pair's_order": {"agree": 3, "disagree": 0}, "mean_difference": 0.08, "mean_absolute_difference_as_percent_of_the_mean_size": 3.7, "mean_absolute_difference_in_changes_between_members_as_percent_of_their_mean_size": 8.5}, "r²SCAN-D4 against ωB97M-V": {"on_each_member's_sign": {"agree": 3, "disagree": 0}, "on_each_pair's_order": {"agree": 3, "disagree": 0}, "mean_difference": -0.00333, "mean_absolute_difference_as_percent_of_the_mean_size": 4.5, "mean_absolute_difference_in_changes_between_members_as_percent_of_their_mean_size": 16.5}, "B2GP-PLYP-D3(BJ) against ωB97M-V": {"on_each_member's_sign": {"agree": 3, "disagree": 0}, "on_each_pair's_order": {"agree": 3, "disagree": 0}, "mean_difference": 0.0333, "mean_absolute_difference_as_percent_of_the_mean_size": 1.5, "mean_absolute_difference_in_changes_between_members_as_percent_of_their_mean_size": 2.4}, "CCSD(T) against ωB97M-V": {"on_each_member's_sign": {"agree": 3, "disagree": 0}, "on_each_pair's_order": {"agree": 3, "disagree": 0}, "mean_difference": 0.0, "mean_absolute_difference_as_percent_of_the_mean_size": 1.2, "mean_absolute_difference_in_changes_between_members_as_percent_of_their_mean_size": 4.9}}}, {"quantity": "the threshold at 0 K of dissociative ionisation, in eV", "methods_and_checks": ["A threshold is the least energy that an electron has to bring for the parts at rest, with no barrier or resonance calculated, and a negative one means that the step gives out energy. Single points in PySCF, in a triple-zeta basis with diffuse functions (quadruple zeta for CCSD(T)), on ωB97X-D3(BJ) structures, with a shared spin–orbit shift and, unless the value is vertical, zero-point energy. A member may never have been made. Each ion has the lowest form that any start reached. Other isomers weren't searched for, and may lie lower. The check that follows covers only the members that are marked as within it. On 16 measured thresholds of dissociative ionisation (of halomethanes, three hydrides and three carbonyls), ωB97M-V is off by a mean of 0.25 eV (2.1%), which passes the limit of 3% that was set beforehand, as do its trends."], "members": [{"member": "e⁻ + SnMe2 → SnMe⁺ + CH3 + 2 e⁻", "ωB97M-V": 9.09, "PBE0-D3(BJ)": 9.08, "r²SCAN-D4": 9.03, "B2GP-PLYP-D3(BJ)": 9.04, "CCSD(T)": 9.14}, {"member": "e⁻ + SnMe2F → SnMeF⁺ + CH3 + 2 e⁻", "ωB97M-V": 9.99, "PBE0-D3(BJ)": 9.91, "r²SCAN-D4": 9.77, "B2GP-PLYP-D3(BJ)": 9.86, "CCSD(T)": 10.0}, {"member": "e⁻ + SnMe2F2 → SnMeF2⁺ + CH3 + 2 e⁻", "ωB97M-V": 11.29, "PBE0-D3(BJ)": 11.2, "r²SCAN-D4": 11.06, "B2GP-PLYP-D3(BJ)": 11.24, "CCSD(T)": 11.34}], "agreement": {"margin": 0.05, "all methods": {"on_each_member's_sign": {"agree": 3, "disagree": 0}, "on_each_pair's_order": {"agree": 3, "disagree": 0}}, "PBE0-D3(BJ) against ωB97M-V": {"on_each_member's_sign": {"agree": 3, "disagree": 0}, "on_each_pair's_order": {"agree": 3, "disagree": 0}, "mean_difference": -0.06, "mean_absolute_difference_as_percent_of_the_mean_size": 0.6, "mean_absolute_difference_in_changes_between_members_as_percent_of_their_mean_size": 3.6}, "r²SCAN-D4 against ωB97M-V": {"on_each_member's_sign": {"agree": 3, "disagree": 0}, "on_each_pair's_order": {"agree": 3, "disagree": 0}, "mean_difference": -0.17, "mean_absolute_difference_as_percent_of_the_mean_size": 1.7, "mean_absolute_difference_in_changes_between_members_as_percent_of_their_mean_size": 7.7}, "B2GP-PLYP-D3(BJ) against ωB97M-V": {"on_each_member's_sign": {"agree": 3, "disagree": 0}, "on_each_pair's_order": {"agree": 3, "disagree": 0}, "mean_difference": -0.0767, "mean_absolute_difference_as_percent_of_the_mean_size": 0.8, "mean_absolute_difference_in_changes_between_members_as_percent_of_their_mean_size": 3.6}, "CCSD(T) against ωB97M-V": {"on_each_member's_sign": {"agree": 3, "disagree": 0}, "on_each_pair's_order": {"agree": 3, "disagree": 0}, "mean_difference": 0.0367, "mean_absolute_difference_as_percent_of_the_mean_size": 0.4, "mean_absolute_difference_in_changes_between_members_as_percent_of_their_mean_size": 1.8}}}, {"quantity": "the threshold at 0 K of dissociative attachment, with the electron on what remains, in eV", "methods_and_checks": ["A threshold is the least energy that an electron has to bring for the parts at rest, with no barrier or resonance calculated, and a negative one means that the step gives out energy. Single points in PySCF, in a triple-zeta basis with diffuse functions (quadruple zeta for CCSD(T)), on ωB97X-D3(BJ) structures, with a shared spin–orbit shift and, unless the value is vertical, zero-point energy. A member may never have been made. Each ion has the lowest form that any start reached. Other isomers weren't searched for, and may lie lower. Thresholds of attachment aren't checked against measurements."], "members": [{"member": "e⁻ + SnMe2 → SnMe⁻ + CH3", "ωB97M-V": 1.54, "PBE0-D3(BJ)": 1.36, "r²SCAN-D4": 1.12, "B2GP-PLYP-D3(BJ)": 1.47, "CCSD(T)": 1.44}, {"member": "e⁻ + SnMe2F → SnMeF⁻ + CH3", "ωB97M-V": 0.43, "PBE0-D3(BJ)": 0.4, "r²SCAN-D4": 0.26, "B2GP-PLYP-D3(BJ)": 0.35, "CCSD(T)": 0.36}, {"member": "e⁻ + SnMe2F2 → SnMeF2⁻ + CH3", "ωB97M-V": 0.08, "PBE0-D3(BJ)": 0.1, "r²SCAN-D4": -0.09, "B2GP-PLYP-D3(BJ)": 0.02, "CCSD(T)": 0.09}], "agreement": {"margin": 0.05, "all methods": {"on_each_member's_sign": {"agree": 2, "disagree": 1}, "on_each_pair's_order": {"agree": 3, "disagree": 0}}, "PBE0-D3(BJ) against ωB97M-V": {"on_each_member's_sign": {"agree": 3, "disagree": 0}, "on_each_pair's_order": {"agree": 3, "disagree": 0}, "mean_difference": -0.0633, "mean_absolute_difference_as_percent_of_the_mean_size": 11.2, "mean_absolute_difference_in_changes_between_members_as_percent_of_their_mean_size": 13.7}, "r²SCAN-D4 against ωB97M-V": {"on_each_member's_sign": {"agree": 2, "disagree": 1}, "on_each_pair's_order": {"agree": 3, "disagree": 0}, "mean_difference": -0.253, "mean_absolute_difference_as_percent_of_the_mean_size": 37.1, "mean_absolute_difference_in_changes_between_members_as_percent_of_their_mean_size": 17.1}, "B2GP-PLYP-D3(BJ) against ωB97M-V": {"on_each_member's_sign": {"agree": 2, "disagree": 0, "too_close_to_tell": 1}, "on_each_pair's_order": {"agree": 3, "disagree": 0}, "mean_difference": -0.07, "mean_absolute_difference_as_percent_of_the_mean_size": 10.2, "mean_absolute_difference_in_changes_between_members_as_percent_of_their_mean_size": 1.4}, "CCSD(T) against ωB97M-V": {"on_each_member's_sign": {"agree": 3, "disagree": 0}, "on_each_pair's_order": {"agree": 3, "disagree": 0}, "mean_difference": -0.0533, "mean_absolute_difference_as_percent_of_the_mean_size": 8.8, "mean_absolute_difference_in_changes_between_members_as_percent_of_their_mean_size": 7.5}}}]}